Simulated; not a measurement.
{"fragment": "Ru(acac)2(CO)2", "formula": "RuC12H14O6", "covered_by": "CH3CH(CH2)CH3*, 3 in the cell, or 1.9 a nm²", "abbreviations": {"CH3CH(CH2)CH3": "isobutyl, C4H9", "acac": "acetylacetonate, C5H7O2"}, "face": "RuAl(100)", "about": "Part of a network of reactions for the thermal atomic layer deposition of RuAl on itself. The slab was cut from the crystal at rev-vdW-DF2's lattice (a = 2.993 Å), and is 8.8 Å thick, with its lowest 57% of atoms held and Al outermost. In rev-vdW-DF2 it had the lowest surface energy of 8 endings of 5 low-index faces that aren't polar, each in its smallest cell, at chemical potentials midway between those of the film's equilibria with its two neighbouring solids. In rev-vdW-DF2's tests of this slab with Cl, CO and an adatom, a finer k-mesh than the energies' moved an energy of adsorption by up to 0.02 eV (0.9%), a wider cell (where the site was the same) by 0.02 eV (0.9%), and more held layers by 0.02 eV (1.2%), where the percentages are of those energies' mean size.", "method": "Plane-wave PAW DFT in our DFT code. rev-vdW-DF2 made the structures and vibrations, from starts that learned potentials proposed, and r²SCAN+rVV10, optB88-vdW and RPBE are single points on those structures. optB88-vdW is close kin to rev-vdW-DF2, so their agreement shows little. RPBE has no dispersion, so it binds large fragments too weakly, to the slab and to each other. A star marks what is adsorbed. Energies are electronic, with no zero-point energy unless they say so. PET-MAD ran with D3 dispersion. The slab is Al72Ru54, with its lowest 72 atoms held, in a cell of 1.61 nm² by 30 Å, with a dipole correction. Its k-mesh is 2×2 shifted for structures and 3×3 for energies, which are extrapolated from a Gaussian smearing of 0.2 eV. Each energy had a search for lower electronic states. rev-vdW-DF2's also tested for a magnet, and the other methods have spin only where it found one. In a bond or a structure the slab's atoms are marked (s) and the layer's (l), and z is from the slab's highest atom under the layer alone. Atoms count as bonded within 1.22 times the sum of their covalent radii plus 0.1 Å, and hollows of different stacking aren't told apart. Wavenumbers are with the slab held still, so by the reduced mass the stretch of a bond to one of its atoms is too low, by up to about half where that atom is much the lighter. The layer is held still too, so the stretch of a heavy atom's bond to one of its light atoms can be several times too low. The layer's copies are spectators, and whatever the equation names is added to them. Every structure has that same count, which stay whole on the slab but are arranged anew, and its energy is taken against the layer alone, as its own search arranged it, which needn't be the lowest way. What is added can squeeze the spectators into the rest of a small cell, which can cost more than on a wide face at this coverage. Only a metal atom that is added, bare or in a complex, may bond to spectators, and not if one of its ligands is their like. Any other bond to one counts as another species, and so as another step. Whether such a layer would form, or last at a process's temperature, isn't tested here.", "the_layer_alone_in_rev-vdW-DF2": {"copies_by_their_bonds": {"C to 1 Al": 3}}, "known_errors": ["Against 9 binding energies of H, O and small molecules on Ru, Rh and Ir, derived from measurements, the mean absolute error was 0.33 eV (29% of the mean size) in rev-vdW-DF2, 0.49 (43%) in r²SCAN+rVV10, 0.33 (29%) in optB88-vdW and 0.29 (25%) in RPBE. In rev-vdW-DF2, all of them were too strong. RPBE's error is mostly that of NH₃ and two alkanes, which it binds too weakly or not at all. In rev-vdW-DF2, 7 differences between them of over 0.2 eV (0.61 on average) were 25% off, and 100% had the right sign. So rev-vdW-DF2 missed our pass mark (0.2 eV and 25%, with differences under 50% off and 85% right in sign). Trends between faces are barely tested. No measured case had a halogen, a precursor or a large ligand, or was on Mo or a compound.", "In all 26 whole reactions that were checked against tabulated enthalpies (of metal halides, carbonyls and RuO₄), all four methods put the way from the gaseous precursor to the film too far uphill, by a mean 1.6 to 1.9 eV a molecule (47% to 57% of the mean size). Their spread doesn't show this error, and how it's shared among the steps is unknown.", "That check is of clean faces. Among spectators only two values were checked, water's binding among O on Ru and CO's barrier to burning among O on Rh (with 0.44 of a layer, against the measured 0.5), and the mean absolute error was 0.18 eV (20% of the mean size) in rev-vdW-DF2, 0.33 (37%) in r²SCAN+rVV10, 0.18 (21%) in optB88-vdW and 0.27 (30%) in RPBE. These are too few for a pass.", "A lower arrangement may exist. A fragment that is no step's reactant has seldom had such a start.", "Of 161 random states and tops on covered faces, a search twice as long from another seed found one lower by over 0.1 eV for 29 (18%), by 1.12 eV at most, and only a higher one for 25. It found one for 1 of the 2 that had none.", "In 14 random cases with no spin in the narrower cells, VASP's r²SCAN+rVV10 gave the saddles' heights over their two ends within 0.008 eV of this program's on average (1.0% of their mean size), and 0.04 eV at worst."], "search": "The learned potential PET-MAD relaxed 56 starts, and then 32 changes to the lowest. The starts brought the free molecule down onto the layer or into a hole in it, or took its poses from the clean face, so a lower form may lie behind a barrier. One more had DFT's state on the clean face, held while the spectators settled. Another learned potential relaxed the lowest again. DFT relaxed 5 of the proposed structures.", "reaction": "Ru(acac)2(CO)2(g) → Ru(acac)2(CO)2*", "its_energy_eV": {"covered": {"rev-vdW-DF2": -4.4, "r²SCAN+rVV10": -4.42, "optB88-vdW": -4.9, "RPBE": -0.95, "range": "3.95 eV, 108% of their mean size (0.50 eV without RPBE)", "signs": "agree"}, "clean": {"rev-vdW-DF2": -4.51, "r²SCAN+rVV10": -4.46, "optB88-vdW": -4.86, "RPBE": -2.2}}, "rise_from_the_clean_face_eV": {"rev-vdW-DF2": 0.11, "r²SCAN+rVV10": 0.04, "optB88-vdW": -0.04, "RPBE": 1.24, "range": "1.28 eV, 358% of their mean size (0.15 eV without RPBE)", "signs": "differ"}, "entrance": "PET-MAD pressed the molecule through the layer onto the slab and lifted it off in several ways, and DFT relaxed only the highest point of the lowest one or two, with the height of its centre held and springs that keep its bonds from stretching far, which can raise it. A point whose layer then moved by over 0.8 Å is passed over, so the easiest way in may be lower. It lay 4.1 Å from the slab, and at -0.40 eV against the free molecule in rev-vdW-DF2. So no clear barrier over the gas was seen, but the potential may hide one further in. The layer moved by up to 0.8 Å in that relaxation, so a point further in may lie higher.", "in_rev-vdW-DF2": {"bonded": "O to 1 Al (×5); C to 1 Al", "bonded_on_the_clean_face": "O to 1 Al (×4); C to 1 Al", "bonds_to_the_slab_Å": {"O7–Al(s)": [1.81], "O15–Al(s)": [1.82], "O21–Al(s)": [1.81], "C24–Al(s)": [2.12], "O29–Al(s)": [1.82], "O31–Al(s)": [2.21]}, "own_bonds_Å": {"Ru1–C6": 2.06, "C2–C6": 1.5, "Ru1–O7": 2.16, "C6–O7": 1.38, "Ru1–C8": 2.34, "C6–C8": 1.46, "C8–C10": 1.41, "C10–C11": 1.5, "C10–O15": 1.29, "C16–C20": 1.5, "C20–O21": 1.34, "C20–C22": 1.38, "C22–C24": 1.49, "C24–C25": 1.52, "Ru1–O29": 2.3, "C24–O29": 1.46, "Ru1–C30": 1.81, "C30–O31": 1.19, "Ru1–C32": 1.85, "C32–O33": 1.16}, "bader_charge_e": -3.48, "bader_charges_e": {"Ru1": 0.9, "C2": 0.04, "C6": 0.45, "O7": -1.31, "C8": -0.14, "C10": 0.76, "C11": 0.01, "O15": -1.36, "C16": 0.02, "C20": 0.54, "O21": -1.35, "C22": -0.2, "C24": -0.05, "C25": 0.02, "O29": -1.27, "C30": 0.8, "O31": -1.27, "C32": 0.88, "O33": -1.12}, "work_function_eV": {"the_layer_alone": 3.75, "with_it": 3.96}, "to_the_nearest_spectators_Å": ["H19–H(l) 2.08", "H12–H(l) 2.13", "H12–H(l) 2.23"], "structure_Å": "Ru1 0.00 0.00 2.92; C2 -1.89 2.58 3.44; H3 -2.88 2.95 3.12; H4 -1.85 2.62 4.53; H5 -1.11 3.24 3.03; C6 -1.69 1.18 2.95; O7 -1.43 0.98 1.62; C8 -2.25 -0.02 3.57; H9 -2.25 -0.04 4.67; C10 -2.92 -1.09 2.95; C11 -3.20 -2.32 3.77; H12 -4.26 -2.33 4.05; H13 -2.59 -2.35 4.68; H14 -3.00 -3.20 3.16; O15 -3.37 -1.09 1.74; C16 -1.00 -5.49 2.88; H17 -1.69 -6.08 2.25; H18 -1.58 -5.12 3.73; H19 -0.21 -6.15 3.26; C20 -0.46 -4.31 2.12; O21 -1.41 -3.53 1.60; C22 0.90 -4.04 2.10; H23 1.51 -4.79 2.60; C24 1.64 -2.81 1.72; C25 2.69 -2.46 2.76; H26 3.40 -3.30 2.90; H27 2.24 -2.24 3.75; H28 3.27 -1.58 2.45; O29 0.75 -1.67 1.52; C30 1.50 0.89 2.42; O31 2.49 1.34 1.93; C32 0.69 -0.30 4.61; O33 1.08 -0.43 5.70; Al(s) -1.60 1.07 -0.18; Al(s) -3.63 -1.04 -0.06; Al(s) -1.57 -3.16 -0.17; Al(s) 2.55 -3.15 -0.16; Al(s) 0.54 -1.12 -0.19; Al(s) 2.66 1.10 -0.26; H(l) 1.38 -7.01 2.24; H(l) -5.71 -0.76 3.98; H(l) -5.23 -4.13 3.18"}, "run_times": ["a search for a fragment's layers with the learned potential PET-MAD (269 atoms): 10,760 s on 16 vCPUs (AMD EPYC).", "anneals by molecular dynamics, and relaxations with a learned potential, and not DFT (165 atoms): 103 s on one shared H100.", "relaxations with a learned potential, and not DFT, 2 runs (165 to 198 atoms): 2 to 3 s each on one shared H100.", "rev-vdW-DF2 relaxation of a slab in our DFT code, 9 runs (165 to 198 atoms): 365 to 3,571 s each on 16 vCPUs (AMD EPYC, Intel Xeon).", "rev-vdW-DF2 single point on a slab in our DFT code, with a search for lower electronic states, 5 runs (165 to 198 atoms): 59 to 545 s each on 16 vCPUs (AMD EPYC, Intel Xeon).", "a search for a fragment's poses with the learned potential PET-MAD (159 atoms): 1,944 s on 16 vCPUs (AMD EPYC).", "a search for a fragment's poses among spectators with the learned potential PET-MAD (198 atoms): 3,888 s on 16 vCPUs (Intel Xeon).", "a search for spectators' places around a held fragment with the learned potential PET-MAD (198 atoms): 237 s on 16 vCPUs (AMD EPYC).", "r²SCAN+rVV10 single point on a slab in our DFT code, with a search for lower electronic states, 4 runs (165 to 198 atoms): 308 to 733 s each on 16 vCPUs (AMD EPYC, Intel Xeon).", "optB88-vdW single point on a slab in our DFT code, with a search for lower electronic states, 4 runs (165 to 198 atoms): 112 to 365 s each on 16 vCPUs (AMD EPYC, Intel Xeon).", "RPBE single point on a slab in our DFT code, with a search for lower electronic states, 4 runs (165 to 198 atoms): 91 to 118 s each on 16 vCPUs (AMD EPYC).", "rev-vdW-DF2 force constants of an adsorbate by finite differences in our DFT code, 6 runs (198 atoms): 1,113 to 2,835 s each on 16 vCPUs (AMD EPYC, Intel Xeon).", "rev-vdW-DF2 relaxation with a molecule's height held in our DFT code, with the learned potential PET-MAD choosing the steps, 2 runs (198 atoms): 422 to 2,279 s each on 16 vCPUs (AMD EPYC, Intel Xeon).", "a run of our DFT code that needed more memory, 2 runs (165 to 198 atoms): 385 to 946 s each on 16 vCPUs (Intel Xeon).", "rev-vdW-DF2 single point on a slab in our DFT code, with a search for lower electronic states, 2 runs (165 to 198 atoms): 189 to 245 s each on 32 vCPUs (AMD EPYC)."]}